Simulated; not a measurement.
{"material": "amorphous Si₇₇Y₂₃ oxynitride with 52% N", "family": "silicate glasses and oxynitrides", "design": {"base": "Si", "second": "Y", "second_percent": 23, "third": null, "third_percent": 0, "fourth": null, "fourth_percent": 0, "nitrogen": 52}, "nominal_atomic_percent": {"N": 31.17, "O": 28.77, "Si": 30.85, "Y": 9.21}, "method": "One cell of this glass, which learned potentials quenched from the melt and DFT then relaxed. One cell's values scatter about the glass's. Springs kept the hot anions from pairing. So fast a quench leaves more disorder than a real glass has, and the composition may really crystallise or unmix. VASP then calculated the cells in r²SCAN+rVV10 at one k-point, without spin. A cell counts as relaxed if no force is over 0.15 eV/Å. A learned potential proposes how the ions follow a strain or a field, and directions in which it slides are pinned. That can leave one cell's modulus a fifth too high. The moduli are Voigt's averages, an upper bound. Neighbours are counted within 1.32 times the cation's usual distance to its three nearest anions, and their means are over the cations. The mean bond length averages each kind of bond's median. The formation energy is from the elements' crystals and molecules, whose runs had their own cutoff and k-meshes, with no correction. The electrons' responses are plain r²SCAN's. The spectrum is of independent electrons on a finer mesh, with the empty bands raised by HSE06's shift. Tauc's line is fitted where α is 30,000 to 200,000 per cm, and no gap is given where it ends well below the cells' lowest transitions. The index is at 633 nm, from ε∞ in a finite field, with that spectrum's dispersion.", "check_against_measurements": {"summary": "Against measurements on dense films and bulk glasses of oxides and oxynitrides, this method's mean error, and its root-mean-square error in a change, were: density 1% low and 5% (45 cases); Young's modulus 18% low and 21% (29 cases); index 1% high and 3% (34 cases); dielectric constant κ 3% low and 37% (76 cases); Tauc gap 13% low and 23% (31 cases, and 1 with no value). Over amorphous materials of all sorts, they were 1% high and 2% for 50 bond lengths, and 1% high and 13% for 53 coordination numbers. No formation energy or thermal conductivity was compared.", "properties": {"density": {"bar": "met", "least_change_taken_as_resolved": "12%"}, "Young's modulus": {"bar": "missed, with an error in a change of 21% (23% among films), against a bar of 11% and 64% for predicting no change", "least_change_taken_as_resolved": "26%"}, "refractive index": {"bar": "missed, with an error in a change of 4.1% among films, against a bar of 3.5% and 19% for predicting no change", "least_change_taken_as_resolved": "7%"}, "dielectric constant κ": {"bar": "missed, with an error in a change of 37% (45% among films), against a bar of 15% and 90% for predicting no change", "least_change_taken_as_resolved": "45%"}, "Tauc gap": {"bar": "missed, with an error in a change of 23%, against a bar of 9% and 39% for predicting no change", "least_change_taken_as_resolved": "26%"}, "mean bond length": {"bar": "missed, with an error in a change of 2.7% among films, against a bar of 2% and 22% for predicting no change", "least_change_taken_as_resolved": "4%"}, "mean coordination number": {"bar": "missed, with an error in a change of 13% (15% among films), against a bar of 10% and 69% for predicting no change", "least_change_taken_as_resolved": "17%"}}}, "atoms_in_the_cell": {"N": 31, "O": 29, "Si": 31, "Y": 9}, "density_g_per_cm3": 3.457, "youngs_modulus_gpa": 156.351, "mean_coordination": 4.6, "mean_bond_length_angstrom": 1.928, "formation_energy_ev_per_atom": -2.141, "bulk_modulus_gpa": 116.505, "shear_modulus_gpa": 61.25, "failures": [], "structure_from_the_learned_potential": {"cubic_cell_side_angstrom": 10.746, "positions_angstrom": {"N": [[4.292, 2.907, 6.574], [0.601, 8.288, 6.102], [2.527, 7.707, 4.316], [9.368, 6.848, 4.309], [9.029, 5.552, 1.765], [3.401, 4.701, 1.738], [5.478, 9.84, 9.603], [2.521, 10.098, 5.026], [8.918, 7.911, 6.835], [7.35, 3.958, 5.083], [5.71, 1.474, 5.023], [7.169, 1.746, 3.147], [1.048, 5.736, 0.415], [3.942, 9.687, 2.664], [2.851, 0.012, 0.083], [9.735, 8.3, 1.691], [2.155, 4.395, 6.772], [10.217, 3.26, 6.528], [1.829, 1.621, 6.053], [10.514, 3.313, 0.782], [4.488, 1.961, 9.822], [0.31, 4.676, 8.888], [0.482, 0.485, 1.863], [4.141, 7.247, 7.765], [6.065, 4.731, 7.938], [6.349, 1.145, 7.869], [8.395, 5.353, 7.437], [5.201, 3.854, 3.223], [2.192, 3.095, 10.376], [6.858, 7.403, 8.608], [9.588, 7.12, 9.542]], "O": [[7.402, 3.353, 1.195], [6.837, 9.848, 3.326], [10.354, 2.486, 3.306], [0.628, 5.14, 2.937], [8.307, 2.903, 8.554], [8.895, 1.197, 1.216], [1.553, 8.816, 1.602], [3.478, 5.445, 9.898], [10.234, 9.601, 10.194], [3.691, 8.226, 0.527], [7.924, 9.818, 8.38], [9.216, 0.812, 7.273], [4.652, 6.76, 2.736], [1.862, 10.096, 7.778], [5.071, 8.74, 5.019], [6.23, 5.578, 1.176], [7.348, 7.415, 2.823], [7.669, 8.699, 0.008], [2.726, 3.147, 4.154], [0.08, 5.779, 6.227], [1.358, 7.332, 8.717], [6.245, 6.403, 6.097], [7.91, 5.008, 10.075], [6.602, 0.999, 0.274], [0.244, 9.501, 3.727], [7.521, 10.482, 5.672], [3.303, 2.006, 1.886], [4.107, 0.212, 6.991], [10.724, 2.035, 8.994]], "Si": [[1.342, 8.867, 4.76], [7.014, 4.96, 6.374], [3.197, 1.649, 0.142], [10.259, 1.853, 1.773], [5.709, 0.814, 9.606], [3.021, 9.587, 1.246], [2.567, 4.718, 0.206], [3.621, 3.33, 2.785], [3.734, 9.05, 4.227], [6.794, 0.427, 4.215], [6.849, 8.957, 9.312], [7.665, 0.245, 7.268], [5.627, 6.587, 7.731], [2.755, 3.024, 5.938], [0.511, 3.241, 9.948], [7.68, 4.884, 0.904], [5.123, 1.464, 6.64], [8.477, 6.931, 8.134], [10.654, 4.895, 1.511], [0.162, 9.591, 2.052], [9.325, 8.421, 0.007], [0.486, 4.433, 7.162], [8.933, 7.082, 2.689], [5.031, 5.288, 2.233], [6.331, 2.915, 4.171], [2.532, 0.191, 6.549], [7.424, 1.766, 1.443], [0.426, 6.283, 9.557], [10.061, 7.233, 5.79], [9.646, 2.316, 7.771], [7.653, 4.376, 8.637]], "Y": [[9.708, 4.277, 4.527], [2.385, 6.807, 2.31], [3.974, 3.798, 8.568], [3.396, 8.961, 9.131], [7.165, 8.201, 4.966], [5.787, 8.556, 1.737], [10.528, 9.352, 8.056], [1.559, 1.158, 3.784], [2.378, 6.743, 6.589]]}}, "structure_relaxed_by_dft": {"cubic_cell_side_angstrom": 10.726, "positions_angstrom": {"N": [[4.291, 2.903, 6.562], [0.592, 8.284, 6.097], [2.528, 7.692, 4.306], [9.35, 6.833, 4.3], [9.014, 5.537, 1.76], [3.399, 4.691, 1.735], [5.456, 9.81, 9.578], [2.526, 10.075, 5.037], [8.888, 7.894, 6.819], [7.345, 3.941, 5.069], [5.707, 1.456, 5.019], [7.164, 1.734, 3.14], [1.05, 5.738, 0.412], [3.917, 9.688, 2.663], [2.844, 0.019, 0.07], [9.709, 8.286, 1.695], [2.151, 4.394, 6.765], [10.197, 3.253, 6.518], [1.819, 1.625, 6.04], [10.504, 3.317, 0.777], [4.491, 1.97, 9.804], [0.31, 4.677, 8.873], [0.495, 0.495, 1.844], [4.126, 7.223, 7.739], [6.05, 4.719, 7.921], [6.341, 1.13, 7.856], [8.383, 5.333, 7.42], [5.192, 3.839, 3.22], [2.195, 3.103, 10.348], [6.836, 7.378, 8.592], [9.566, 7.111, 9.53]], "O": [[7.374, 3.335, 1.175], [6.833, 9.822, 3.31], [10.334, 2.49, 3.292], [0.642, 5.143, 2.937], [8.291, 2.883, 8.536], [8.885, 1.196, 1.19], [1.541, 8.802, 1.582], [3.502, 5.456, 9.893], [10.21, 9.597, 10.194], [3.682, 8.212, 0.53], [7.911, 9.783, 8.371], [9.209, 0.79, 7.262], [4.643, 6.752, 2.751], [1.836, 10.082, 7.773], [5.074, 8.75, 5.015], [6.219, 5.572, 1.176], [7.322, 7.386, 2.815], [7.642, 8.668, 0.012], [2.715, 3.147, 4.151], [0.081, 5.778, 6.218], [1.358, 7.332, 8.709], [6.229, 6.384, 6.075], [7.899, 4.993, 10.051], [6.571, 0.963, 0.295], [0.265, 9.516, 3.717], [7.521, 10.457, 5.659], [3.27, 2.001, 1.887], [4.087, 0.217, 7.004], [10.717, 2.033, 8.976]], "Si": [[1.342, 8.85, 4.758], [7.005, 4.943, 6.358], [3.191, 1.652, 0.137], [10.245, 1.856, 1.756], [5.694, 0.801, 9.591], [3.007, 9.582, 1.24], [2.568, 4.727, 0.205], [3.611, 3.325, 2.783], [3.729, 9.04, 4.224], [6.792, 0.418, 4.207], [6.822, 8.928, 9.293], [7.651, 0.231, 7.256], [5.61, 6.558, 7.715], [2.748, 3.022, 5.929], [0.515, 3.248, 9.923], [7.667, 4.867, 0.902], [5.115, 1.454, 6.634], [8.456, 6.911, 8.117], [10.642, 4.893, 1.51], [0.153, 9.584, 2.036], [9.301, 8.405, 0.015], [0.482, 4.428, 7.15], [8.91, 7.065, 2.687], [5.026, 5.281, 2.241], [6.322, 2.897, 4.167], [2.514, 0.198, 6.549], [7.411, 1.75, 1.439], [0.425, 6.282, 9.544], [10.037, 7.226, 5.779], [9.634, 2.299, 7.756], [7.636, 4.356, 8.617]], "Y": [[9.695, 4.257, 4.511], [2.392, 6.815, 2.294], [3.964, 3.803, 8.549], [3.369, 8.928, 9.107], [7.155, 8.172, 4.95], [5.779, 8.553, 1.726], [10.49, 9.343, 8.051], [1.582, 1.127, 3.76], [2.375, 6.726, 6.557]]}}, "run_times": ["melt and quench on the learned potential PET-MAD-S 1.6 (with VASP's single points, to correct its pressure), 6 runs (100 to 102 atoms): 7,463 to 8,104 s each on 4 vCPUs (AMD EPYC).", "r²SCAN+rVV10 relaxation in VASP, 6 runs (100 to 102 atoms): 206 to 487 s each on 16 vCPUs (AMD EPYC, Intel Xeon).", "r²SCAN response to a field in VASP, 4 runs (100 to 102 atoms): 815 to 2,132 s each on 16 vCPUs (AMD EPYC).", "r²SCAN+rVV10 force constants in VASP, 4 runs (100 to 102 atoms): 329 to 864 s each on 16 vCPUs (AMD EPYC, Intel Xeon).", "r²SCAN+rVV10 elastic constants in VASP, 6 runs (100 to 102 atoms): 511 to 2,420 s each on 16 vCPUs (AMD EPYC, Intel Xeon).", "HSE06 levels in VASP, 4 runs (100 to 102 atoms): 137 to 257 s each on 16 vCPUs (AMD EPYC, Intel Xeon).", "r²SCAN optical spectrum in VASP, 4 runs (100 to 102 atoms): 330 to 793 s each on 16 vCPUs (AMD EPYC, Intel Xeon)."]}